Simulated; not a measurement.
{"formula": "AgAlO2", "space_group": "R-3m", "property": "point defect", "of": {"defect": "O vacancy"}, "method": {"name": "DD-RSH-CAM supercell at one k-point, with the atoms held where r²SCAN left them after a search in PBEsol, and corrected for its size", "program": "VASP 6.6.1, with our DFT code for the band gap and the permittivities, and pydefect 0.10.1 for the correction", "known_error": "Seven anion vacancies' levels were 0.2 eV from measured ones on average."}, "notes": ["Charges from +2 to 0 were calculated, in a supercell of 72 atoms whose images lie 9.5 Å apart. There, at one mean-value k-point, away from Γ, VASP relaxed seven defect structures with PBEsol, and then, with r²SCAN, the best at each charge that the defect held. A relaxation stops, often at its first step in the second functional, once it is predicted to gain under 4 meV more in the first or 8 meV in the second, and that gain is counted. One that runs out of steps may have up to 50 meV left. The size correction (after Kumagai and Oba) uses a static permittivity of 8.1 to 11.0 by axis.", "In our tests on nine oxides of Zn, Cd or main-group metals, DD-RSH-CAM's gap was always wider than the measured one, by 0.7 eV on average. So this gap may be too wide, and levels may lie nearer one edge or both than is given.", "The remaining notes are on the crystal's structure and ground state.", "r²SCAN puts Cu's and Ag's filled d levels too high, so such a compound's gap is typically 0.8 to 1.5 eV too narrow, and can close."], "caution": "Some of these results are doubtful; see the notes after them.", "structure": {"cell": {"a": 2.88, "c": 18.39}, "sites": [["Ag", "3a", 0, 0, 0], ["Al", "3b", 0, 0, 0.5], ["O", "6c", 0, 0, 0.1148]], "relaxed_in": "r²SCAN", "starting_structure": "a calculated one from the Materials Cloud three-dimensional crystals database, as copied in the data set Massive Atomic Diversity"}, "values": {"host_band_gap_eV": 3.49, "stable_charges": [2, 1, 0], "further_charges_may_be_stable": true, "transition_levels": [{"charges": "+2/+1", "above_valence_band_eV": 1.56, "below_conduction_band_eV": 1.93}, {"charges": "+1/0", "above_valence_band_eV": 2.21, "below_conduction_band_eV": 1.28}]}, "ground_state": {"method": "r²SCAN", "program": "our DFT code", "energy_above_hull_meV_per_atom": 0, "magnetic_order": "none"}, "notes_on_the_results": {"notes": ["VASP then ran DD-RSH-CAM on three of the defect's structures and on the perfect cell, with the atoms held. Those are the states that were stable in r²SCAN or might become so, and the hybrid hasn't tested any other charge. The valence-band top is the perfect cell's highest level, moved by r²SCAN's step from its k-point to the true top, and the gap of 3.5 eV is DD-RSH-CAM's by our DFT code. DD-RSH-CAM's share of exact exchange falls from 100% at short range to 19% at long range, which is the inverse of the crystal's electronic permittivity, and is half way between at 0.3 Å.", "As the Fermi level rises through the gap, the defect's charge goes from +2 to +1, then 0. (+2/+1) lies 1.56 eV above the valence-band top and 1.93 eV below the conduction-band bottom. (+1/0) lies 2.21 eV above the valence-band top and 1.28 eV below the conduction-band bottom. No negative state was found to be stable in the gap.", "Counting from the valence-band top, the study from r²SCAN's energies, in HSE06's gap of 2.8 eV, has (+2/+1) at 1.09 eV; (+1/0) at 1.63 eV. That puts (+2/+1) 1.71 eV and (+1/0) 1.17 eV below HSE06's conduction-band bottom.", "At a charge of +2, its 3 nearest Al (at first 1.92 Å away) move about 0.25 Å outwards, and its nearest Ag (at first 2.11 Å away) moves about 0.05 Å inwards. At a charge of +1, with one unpaired electron, its 3 nearest Al (at first 1.92 Å away) move about 0.2 Å outwards, and its nearest Ag (at first 2.11 Å away) moves about 0.2 Å inwards. At a charge of 0, its 3 nearest Al (at first 1.92 Å away) move about 0.1 Å outwards, and its nearest Ag (at first 2.11 Å away) moves about 0.55 Å inwards.", "No run was made at a negative charge, since the search stops where PBEsol shows no level of the defect's own for more electrons, so such a state isn't ruled out."]}, "run_times": {"this_property": ["Our DFT code, r²SCAN DFPT permittivity and Born charges with their ground state (4 atoms, 256 k-points, 256-point k-mesh for the density and further k-points of its own for the field's response): 8 s on 4 vCPUs (AMD EPYC).", "Our DFT code, RPA@r²SCAN dielectric matrix at one q-point with its ground state (4 atoms, 16 k-points, 395 empty bands, 150 eV screening cutoff): 2 s on 4 vCPUs (AMD EPYC).", "Our DFT code, DD-RSH-CAM single point (4 atoms, 256 k-points): 9 s on 16 vCPUs (AMD EPYC).", "Our DFT code, DD-RSH-CAM's screened stand-in single point with band energies (4 atoms, 256 k-points, bands at 2 k-points): 17 s on 16 vCPUs (AMD EPYC).", "Our DFT code, r²SCAN single point (4 atoms, 256 k-points): 3 s on 4 vCPUs (AMD EPYC).", "Our DFT code, HSE06 single point with band energies (4 atoms, 256 k-points, bands at 2 k-points): 15 s on 16 vCPUs (AMD EPYC).", "Our DFT code, r²SCAN single point with band energies (4 atoms, 400 k-points, bands at 4 k-points): 5 s on 4 vCPUs (AMD EPYC).", "Our DFT code, r²SCAN DFPT Γ-point phonons, permittivity and Born charges with their ground state (4 atoms, 256 k-points, 256-point k-mesh for the density and further k-points of its own for the field's response): 12 s on 4 vCPUs (AMD EPYC).", "pydefect, finite-size charge corrections, 8 runs: 2 s each on 4 vCPUs, summing to 16 s.", "Its runs, timed or not, include those on the perfect crystal, and the semilocal search for the defect's structures."]}}